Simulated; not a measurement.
{"formula": "Sr2Ag2IrO6", "space_group": "C2/m", "property": "altermagnetism and spin splitting", "method": {"name": "r²SCAN", "program": "dft", "known_error": "Its classing of a given order agreed with a second analysis for all 137 antiferromagnets in our tests, so it is as sure as the calculated order and structure."}, "notes": ["The values leave out spin–orbit coupling.", "The remaining notes are on the crystal's structure and ground state.", "The magnetic orders were compared without spin–orbit coupling, which is strong on Ir, and can change which is lowest.", "r²SCAN can choose the wrong magnetic order, or give one to a crystal that really has none."], "caution": "The crystal's structure or ground state is in some doubt; see the notes after the results.", "values": {"is_altermagnet": false, "largest_spin_moment_within_a_sphere_μB": 1.09}, "structure": {"cell": {"a": 6.068, "b": 10.602, "c": 6.169, "beta": 94.2}, "sites": [["Ag", "4g", 0, 0.1373, 0], ["Sr", "4h", 0, 0.335, 0.5], ["Ir", "2c", 0, 0, 0.5], ["O", "4i", 0.2745, 0, 0.6667], ["O", "8j", 0.1184, 0.1361, 0.3233]], "relaxed_in": "r²SCAN", "starting_structure": "a calculated one from the Alexandria database"}, "ground_state": {"method": "r²SCAN", "program": "dft", "energy_above_hull_meV_per_atom": 102, "magnetic_order": "antiferromagnetic"}, "notes_on_the_results": {"notes": ["In the calculated order, spins are parallel out to 6.07 Å, and opposed in all of the Ir–Ir pairs at 6.11 Å and in all at 6.17 Å. The real crystal's pattern can be another.", "It isn't an altermagnet, since a translation takes one spin's atoms to the other's, which makes the two spins' bands the same at every k-point. None of the orders that were searched is one.", "The remaining notes are on the crystal's structure and ground state.", "Without a U, the gap in r²SCAN of a compound with moments on an open d shell can be several times too narrow."]}}